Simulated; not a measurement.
{"series": "A free film of a compound in the phase non-polar orthorhombic (Pbcn) with (101) faces, 7 layers of cations thick, at its crystal's own lattice, bare", "what_changes": "the compound", "about": "These values are gathered from the members' own records, and the series may have further members that aren't given here. A pair of members is compared in the methods that have both. The methods disagree on it if two put it in opposite orders, each by more than any stated margin, and it's otherwise too close to tell if one is within that margin. Signs are counted likewise. A percentage is null where the mean size is within the margin. Agreement between methods doesn't show that they're right.", "quantities": [{"quantity": "the mean surface energy of its two faces, in J/m²", "methods_and_checks": ["Single points, in VASP unless another code is named, on r²SCAN+rVV10 structures that the learned potential PET-MAD searched, at 0 K with static nuclei. One-shot HSE06 is HSE06's energy and levels on r²SCAN+rVV10's orbitals, without self-consistency. r²SCAN+rVV10's bare surface energies, as means over Wulff shapes, against 17 measured on oxides, nearly all by calorimetry on powders: 28% off on average (our mark is 25%), and 7 are too large in size; the changes between them are 79% off (mark 50%), and 37 of 49 go the right way. This missed our marks. The measurements disagree too: monoclinic ZrO2 has 3.45 J/m² by its heat of solution (Radha et al., 2009), and 1.93 by that of adsorbing water (Drazin and Castro, 2015). r²SCAN+rVV10's shifts of the outer atoms, against 18 from diffraction on TiO2, Al2O3, MgO and ZnO: 64% off on average (our mark is 40%), and 12 are too large in size; 16 of 18 have the right sign. This missed our marks. A search with twice the effort, from another seed, found a lower form, by over 0.02 J/m², in 0 of 40 bare films that keep their phase. The largest gain was 0.00 J/m², or 0% of their mean surface energy. The records give the forms so found, but a film with no such start may have missed as much."], "members": [{"member": "HfO2", "r²SCAN+rVV10": 1.965, "r²SCAN": 1.755, "PBEsol": 1.606, "LDA": 1.813, "one-shot HSE06": 1.65, "HSE06": 1.646}, {"member": "ZrO2", "note": "ZrO2's free Pbcn crystal isn't quite a minimum in r²SCAN+rVV10. ", "r²SCAN+rVV10": 1.717, "r²SCAN": 1.52, "PBEsol": 1.403, "LDA": 1.599, "one-shot HSE06": 1.47, "HSE06": 1.464}, {"member": "Hf0.5Zr0.5O2", "r²SCAN+rVV10": 1.81, "r²SCAN": 1.611, "PBEsol": 1.488, "LDA": 1.691, "one-shot HSE06": 1.551, "HSE06": 1.545}], "agreement": {"margin": 0.02, "all methods": {"on_each_member's_sign": {"agree": 3, "disagree": 0}, "on_each_pair's_order": {"agree": 3, "disagree": 0}}, "r²SCAN against r²SCAN+rVV10": {"on_each_member's_sign": {"agree": 3, "disagree": 0}, "on_each_pair's_order": {"agree": 3, "disagree": 0}, "mean_difference": -0.202, "mean_absolute_difference_as_percent_of_the_mean_size": 11.0, "mean_absolute_difference_in_changes_between_members_as_percent_of_their_mean_size": 5.2}, "PBEsol against r²SCAN+rVV10": {"on_each_member's_sign": {"agree": 3, "disagree": 0}, "on_each_pair's_order": {"agree": 3, "disagree": 0}, "mean_difference": -0.332, "mean_absolute_difference_as_percent_of_the_mean_size": 18.1, "mean_absolute_difference_in_changes_between_members_as_percent_of_their_mean_size": 18.1}, "LDA against r²SCAN+rVV10": {"on_each_member's_sign": {"agree": 3, "disagree": 0}, "on_each_pair's_order": {"agree": 3, "disagree": 0}, "mean_difference": -0.13, "mean_absolute_difference_as_percent_of_the_mean_size": 7.1, "mean_absolute_difference_in_changes_between_members_as_percent_of_their_mean_size": 13.7}, "one-shot HSE06 against r²SCAN+rVV10": {"on_each_member's_sign": {"agree": 3, "disagree": 0}, "on_each_pair's_order": {"agree": 3, "disagree": 0}, "mean_difference": -0.274, "mean_absolute_difference_as_percent_of_the_mean_size": 14.9, "mean_absolute_difference_in_changes_between_members_as_percent_of_their_mean_size": 27.4}, "HSE06 against r²SCAN+rVV10": {"on_each_member's_sign": {"agree": 3, "disagree": 0}, "on_each_pair's_order": {"agree": 3, "disagree": 0}, "mean_difference": -0.279, "mean_absolute_difference_as_percent_of_the_mean_size": 15.2, "mean_absolute_difference_in_changes_between_members_as_percent_of_their_mean_size": 26.6}}}, {"quantity": "the film's energy over the compound's usual crystal, in meV per cation", "methods_and_checks": ["Single points, in VASP unless another code is named, on r²SCAN+rVV10 structures that the learned potential PET-MAD searched, at 0 K with static nuclei. One-shot HSE06 is HSE06's energy and levels on r²SCAN+rVV10's orbitals, without self-consistency. r²SCAN+rVV10's bare surface energies, as means over Wulff shapes, against 17 measured on oxides, nearly all by calorimetry on powders: 28% off on average (our mark is 25%), and 7 are too large in size; the changes between them are 79% off (mark 50%), and 37 of 49 go the right way. This missed our marks. The measurements disagree too: monoclinic ZrO2 has 3.45 J/m² by its heat of solution (Radha et al., 2009), and 1.93 by that of adsorbing water (Drazin and Castro, 2015). r²SCAN+rVV10's shifts of the outer atoms, against 18 from diffraction on TiO2, Al2O3, MgO and ZnO: 64% off on average (our mark is 40%), and 12 are too large in size; 16 of 18 have the right sign. This missed our marks. A search with twice the effort, from another seed, found a lower form, by over 0.02 J/m², in 0 of 40 bare films that keep their phase. The largest gain was 0.00 J/m², or 0% of their mean surface energy. The records give the forms so found, but a film with no such start may have missed as much."], "members": [{"member": "HfO2", "r²SCAN+rVV10": 835.2, "r²SCAN": 731.2, "PBEsol": 717.5, "LDA": 844.3, "one-shot HSE06": 665.9, "HSE06": 664.5}, {"member": "ZrO2", "note": "ZrO2's free Pbcn crystal isn't quite a minimum in r²SCAN+rVV10. ", "r²SCAN+rVV10": 763.2, "r²SCAN": 675.6, "PBEsol": 666.8, "LDA": 776.3, "one-shot HSE06": 639.9, "HSE06": 641.4}, {"member": "Hf0.5Zr0.5O2", "r²SCAN+rVV10": 792.3, "r²SCAN": 695.2, "PBEsol": 689.2, "LDA": 811.5, "one-shot HSE06": 647.8, "HSE06": 647.8}], "agreement": {"margin": 3.0, "all methods": {"on_each_member's_sign": {"agree": 3, "disagree": 0}, "on_each_pair's_order": {"agree": 3, "disagree": 0}}, "r²SCAN against r²SCAN+rVV10": {"on_each_member's_sign": {"agree": 3, "disagree": 0}, "on_each_pair's_order": {"agree": 3, "disagree": 0}, "mean_difference": -96.2, "mean_absolute_difference_as_percent_of_the_mean_size": 12.1, "mean_absolute_difference_in_changes_between_members_as_percent_of_their_mean_size": 22.8}, "PBEsol against r²SCAN+rVV10": {"on_each_member's_sign": {"agree": 3, "disagree": 0}, "on_each_pair's_order": {"agree": 3, "disagree": 0}, "mean_difference": -106.0, "mean_absolute_difference_as_percent_of_the_mean_size": 13.3, "mean_absolute_difference_in_changes_between_members_as_percent_of_their_mean_size": 29.6}, "LDA against r²SCAN+rVV10": {"on_each_member's_sign": {"agree": 3, "disagree": 0}, "on_each_pair's_order": {"agree": 3, "disagree": 0}, "mean_difference": 13.8, "mean_absolute_difference_as_percent_of_the_mean_size": 1.7, "mean_absolute_difference_in_changes_between_members_as_percent_of_their_mean_size": 14.0}, "one-shot HSE06 against r²SCAN+rVV10": {"on_each_member's_sign": {"agree": 3, "disagree": 0}, "on_each_pair's_order": {"agree": 3, "disagree": 0}, "mean_difference": -146.0, "mean_absolute_difference_as_percent_of_the_mean_size": 18.3, "mean_absolute_difference_in_changes_between_members_as_percent_of_their_mean_size": 63.9}, "HSE06 against r²SCAN+rVV10": {"on_each_member's_sign": {"agree": 3, "disagree": 0}, "on_each_pair's_order": {"agree": 3, "disagree": 0}, "mean_difference": -146.0, "mean_absolute_difference_as_percent_of_the_mean_size": 18.3, "mean_absolute_difference_in_changes_between_members_as_percent_of_their_mean_size": 67.9}}}, {"quantity": "the film's gap, in eV", "methods_and_checks": ["Single points, in VASP unless another code is named, on r²SCAN+rVV10 structures that the learned potential PET-MAD searched, at 0 K with static nuclei. One-shot HSE06 is HSE06's energy and levels on r²SCAN+rVV10's orbitals, without self-consistency. The crystals' ionisation energies in HSE06, one-shot or self-consistent, against 9 from photoemission on oxides and GaN: 7% off on average (our mark is 10%), and 3 are too large in size; the changes between them are 71% off (mark 50%), and 24 of 27 go the right way. This missed our marks. A search with twice the effort, from another seed, found a lower form, by over 0.02 J/m², in 0 of 40 bare films that keep their phase. The largest gain was 0.00 J/m², or 0% of their mean surface energy. The records give the forms so found, but a film with no such start may have missed as much. One-shot gaps are wider than self-consistent ones by 10% in TiO2, 32% in CeO2, and within 5% of them in our other compounds that had both."], "members": [{"member": "HfO2", "r²SCAN+rVV10": 4.34, "one-shot HSE06": 5.42, "HSE06": 5.26}, {"member": "ZrO2", "note": "ZrO2's free Pbcn crystal isn't quite a minimum in r²SCAN+rVV10. ", "r²SCAN+rVV10": 3.78, "one-shot HSE06": 4.9, "HSE06": 4.73}, {"member": "Hf0.5Zr0.5O2", "r²SCAN+rVV10": 4.32, "one-shot HSE06": 5.5, "HSE06": 5.36}], "agreement": {"margin": 0.05, "all methods": {"on_each_member's_sign": {"agree": 3, "disagree": 0}, "on_each_pair's_order": {"agree": 2, "disagree": 0, "too_close_to_tell": 1}}, "one-shot HSE06 against r²SCAN+rVV10": {"on_each_member's_sign": {"agree": 3, "disagree": 0}, "on_each_pair's_order": {"agree": 2, "disagree": 0, "too_close_to_tell": 1}, "mean_difference": 1.13, "mean_absolute_difference_as_percent_of_the_mean_size": 27.2, "mean_absolute_difference_in_changes_between_members_as_percent_of_their_mean_size": 17.9}, "HSE06 against r²SCAN+rVV10": {"on_each_member's_sign": {"agree": 3, "disagree": 0}, "on_each_pair's_order": {"agree": 2, "disagree": 0, "too_close_to_tell": 1}, "mean_difference": 0.97, "mean_absolute_difference_as_percent_of_the_mean_size": 23.4, "mean_absolute_difference_in_changes_between_members_as_percent_of_their_mean_size": 21.4}}}, {"quantity": "the crystal's ionisation energy through the film's faces, as their mean, in eV", "methods_and_checks": ["Single points, in VASP unless another code is named, on r²SCAN+rVV10 structures that the learned potential PET-MAD searched, at 0 K with static nuclei. One-shot HSE06 is HSE06's energy and levels on r²SCAN+rVV10's orbitals, without self-consistency. The crystals' ionisation energies in HSE06, one-shot or self-consistent, against 9 from photoemission on oxides and GaN: 7% off on average (our mark is 10%), and 3 are too large in size; the changes between them are 71% off (mark 50%), and 24 of 27 go the right way. This missed our marks. A search with twice the effort, from another seed, found a lower form, by over 0.02 J/m², in 0 of 40 bare films that keep their phase. The largest gain was 0.00 J/m², or 0% of their mean surface energy. The records give the forms so found, but a film with no such start may have missed as much. One-shot gaps are wider than self-consistent ones by 10% in TiO2, 32% in CeO2, and within 5% of them in our other compounds that had both."], "members": [{"member": "HfO2", "r²SCAN+rVV10": 6.98, "one-shot HSE06": 7.72, "HSE06": 7.67}, {"member": "ZrO2", "note": "ZrO2's free Pbcn crystal isn't quite a minimum in r²SCAN+rVV10. ", "r²SCAN+rVV10": 6.48, "one-shot HSE06": 7.23, "HSE06": 7.18}, {"member": "Hf0.5Zr0.5O2", "r²SCAN+rVV10": 7.07, "one-shot HSE06": 7.82, "HSE06": 7.8}], "agreement": {"margin": 0.05, "all methods": {"on_each_member's_sign": {"agree": 3, "disagree": 0}, "on_each_pair's_order": {"agree": 3, "disagree": 0}}, "one-shot HSE06 against r²SCAN+rVV10": {"on_each_member's_sign": {"agree": 3, "disagree": 0}, "on_each_pair's_order": {"agree": 3, "disagree": 0}, "mean_difference": 0.747, "mean_absolute_difference_as_percent_of_the_mean_size": 10.9, "mean_absolute_difference_in_changes_between_members_as_percent_of_their_mean_size": 1.7}, "HSE06 against r²SCAN+rVV10": {"on_each_member's_sign": {"agree": 3, "disagree": 0}, "on_each_pair's_order": {"agree": 3, "disagree": 0}, "mean_difference": 0.707, "mean_absolute_difference_as_percent_of_the_mean_size": 10.3, "mean_absolute_difference_in_changes_between_members_as_percent_of_their_mean_size": 6.8}}}, {"quantity": "the mean surface stress, in N/m", "methods_and_checks": ["Single points, in VASP unless another code is named, on r²SCAN+rVV10 structures that the learned potential PET-MAD searched, at 0 K with static nuclei. One-shot HSE06 is HSE06's energy and levels on r²SCAN+rVV10's orbitals, without self-consistency. It hasn't been checked against measurements. A search with twice the effort, from another seed, found a lower form, by over 0.02 J/m², in 0 of 40 bare films that keep their phase. The largest gain was 0.00 J/m², or 0% of their mean surface energy. The records give the forms so found, but a film with no such start may have missed as much."], "members": [{"member": "HfO2", "r²SCAN+rVV10": 3.82}, {"member": "ZrO2", "note": "ZrO2's free Pbcn crystal isn't quite a minimum in r²SCAN+rVV10. ", "r²SCAN+rVV10": 3.88}, {"member": "Hf0.5Zr0.5O2", "r²SCAN+rVV10": 4.3}]}]}